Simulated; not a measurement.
{"formula": "Sr3Pd2Al3", "space_group": "Pnma", "property": "electric field gradients and quadrupole couplings", "method": {"name": "r²SCAN", "program": "our DFT code", "known_error": "In our tests on 74 crystals, 83 quadrupole couplings of various elements lay typically 10% from the measured ones, and within 25% four times in five, though small ones can be far off."}, "notes": ["The gradients are for atoms at rest. Vzz is the tensor's principal value of largest size. A coupling is the size of eQVzz/h, for the isotope's tabulated quadrupole moment Q (Stone, IAEA, INDC(NDS)-0833, 2021). A site's number counts its element's sites in the structure's order.", "The gradient at Pd is what is left of large parts that cancel. In our repeats of gradients over 0.3 × 10²¹ V/m² that passed our other checks, our DFT code's and VASP's sizes differed by over a quarter at 3 of 36 sites of Pd and 12 of 55 of Pt."], "caution": "Some of these results are doubtful; see the notes after them.", "values": {"sites": {"Sr1": {"Vzz_1e21_V_per_m2": 6.05, "asymmetry": 0.06, "isotope": "87Sr", "quadrupole_coupling_size_MHz": 44.6, "highest_NQR_line_MHz": 7.44}, "Sr2": {"Vzz_1e21_V_per_m2": -4.75, "asymmetry": 0.23, "isotope": "87Sr", "quadrupole_coupling_size_MHz": 35.0, "highest_NQR_line_MHz": 5.81}, "Pd": {"Vzz_1e21_V_per_m2": -5.43, "asymmetry": 0.44, "isotope": "105Pd", "quadrupole_coupling_size_MHz": 86.7, "highest_NQR_line_MHz": 25.1}, "Al1": {"Vzz_1e21_V_per_m2": 1.8, "asymmetry": 0.4, "Vzz_axis": "at 79° to its shortest bond (to Pd)", "isotope": "27Al", "quadrupole_coupling_size_MHz": 6.38, "highest_NQR_line_MHz": 1.86}, "Al2": {"Vzz_1e21_V_per_m2": 2.58, "asymmetry": 0.43, "Vzz_axis": "at 82° to its shortest bond (to Pd)", "isotope": "27Al", "quadrupole_coupling_size_MHz": 9.14, "highest_NQR_line_MHz": 2.65}}}, "structure": {"cell": {"a": 8.289, "b": 15.765, "c": 6.275}, "sites": [["Sr", "4c", 0.1874, 0.25, 0.1069], ["Sr", "8d", 0.0366, 0.1081, 0.6137], ["Pd", "8d", 0.129, 0.5958, 0.8754], ["Al", "4c", 0.337, 0.25, 0.5779], ["Al", "8d", 0.1592, 0.0371, 0.1053]], "relaxed_in": "r²SCAN", "starting_structure": "a calculated one from the Alexandria database"}, "ground_state": {"method": "r²SCAN", "program": "our DFT code", "energy_above_hull_meV_per_atom": 95, "magnetic_order": "none"}, "notes_on_the_results": {"notes": ["By Löwdin's projections, Al1's p orbital along the axis of Vzz holds 0.71 electrons, and the two across it 0.81 each on average; Al2's p orbital along the axis of Vzz holds 0.64 electrons, and the two across it 0.74 each on average. These counts move charge from anions to cations, so they compare only between sites with like neighbours, and to about 0.03 electron. In our tests an imbalance of under 0.2 electron followed the gradient poorly.", "At Sr1, Sr2 and Pd, a coarser mesh of k-points may change the gradient by up to a quarter, or by 0.04 × 10²¹ V/m² where it is small."]}, "run_times": {"this_property": ["Our DFT code, r²SCAN single point with electric field gradients, 2 runs (32 atoms): 20 s (60 k-points) and 36 s (140 k-points) on 16 vCPUs (Intel Xeon).", "Our DFT code, r²SCAN single point (32 atoms, 120 k-points): 75 s on 16 vCPUs (Intel Xeon).", "Together these used 35 vCPU-minutes."]}}